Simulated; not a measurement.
{"step": "HCOOH* → HCOO* + H*", "covered_by": "chd*, 2 in the cell, or 1.3 a nm²", "abbreviations": {"chd": "1,3-cyclohexadiene, C6H8"}, "face": "Ru(0001)", "about": "Part of a network of reactions for the thermal atomic layer deposition of Ru on itself. The slab was cut from the crystal at rev-vdW-DF2's lattice (a = 2.711, c = 4.276 Å), and is 6.4 Å thick, with its lowest 50% of atoms held. In rev-vdW-DF2's tests of this slab with Cl, CO and an adatom, a finer k-mesh than the energies' moved an energy of adsorption by up to 0.01 eV (0.5%), a wider cell (where the site was the same) by 0.01 eV (0.6%), and more held layers by 0.07 eV (3.3%), where the percentages are of those energies' mean size.", "method": "Plane-wave PAW DFT in our DFT code. rev-vdW-DF2 made the structures and vibrations, from starts that learned potentials proposed, and r²SCAN+rVV10, optB88-vdW and RPBE are single points on those structures. optB88-vdW is close kin to rev-vdW-DF2, so their agreement shows little. RPBE has no dispersion, so it binds large fragments too weakly, to the slab and to each other. A star marks what is adsorbed. Energies are electronic, with no zero-point energy unless they say so. PET-MAD ran with D3 dispersion. The slab is Ru100, with its lowest 50 atoms held, in a cell of 1.59 nm² by 25 Å, with a dipole correction. Its k-mesh is 2×2 shifted for structures and 3×3 shifted for energies, which are extrapolated from a Gaussian smearing of 0.2 eV. Each energy had a search for lower electronic states. rev-vdW-DF2's also tested for a magnet, and the other methods have spin only where it found one. In a bond or a structure the slab's atoms are marked (s) and the layer's (l), and z is from the slab's highest atom under the layer alone. Atoms count as bonded within 1.22 times the sum of their covalent radii plus 0.1 Å, and hollows of different stacking aren't told apart. Wavenumbers are with the slab held still, so by the reduced mass the stretch of a bond to one of its atoms is too low, by up to about half where that atom is much the lighter. The layer is held still too, so the stretch of a heavy atom's bond to one of its light atoms can be several times too low. The layer's copies are spectators, and whatever the equation names is added to them. Every structure has that same count, which stay whole on the slab but are arranged anew, and its energy is taken against the layer alone, as its own search arranged it, which needn't be the lowest way. What is added can squeeze the spectators into the rest of a small cell, which can cost more than on a wide face at this coverage. Only a metal atom that is added, bare or in a complex, may bond to spectators, and not if one of its ligands is their like. Any other bond to one counts as another species, and so as another step. Whether such a layer would form, or last at a process's temperature, isn't tested here. Each reactant and product is at its lowest found, in a cell of its own with the whole layer.", "the_layer_alone_in_rev-vdW-DF2": {"copies_by_their_bonds": {"C to 1 Ru (×3); C to 2 Ru; H to 1 Ru": 2}}, "search": "The learned potential PET-MAD began 18 scans and 40 guesses with the bonds half made, tried tops in 112 further arrangements of the spectators, and refined the lowest. DFT tried 3 of its lowest paths, and a lower one may exist. Moves between sites, of the spectators too, are taken to be faster than the step.", "known_errors": ["Against 15 barriers of small molecules on Ru, Rh, Ir and NiAl, derived from measurements (three are those of functionals that match molecular beams, one of them RPBE), the mean absolute error was 0.41 eV (46% of the mean size) in rev-vdW-DF2, 0.50 (55%) in r²SCAN+rVV10, 0.35 (39%) in optB88-vdW and 0.16 (18%) in RPBE. On average rev-vdW-DF2 put the 7 from the gas 0.56 eV (77%) too low, the 5 splittings on the surface 0.29 eV (31%) too low and the 3 recombinations 0.28 eV (22%) too high. In rev-vdW-DF2, 29 differences between them of over 0.2 eV (0.87 on average) were 58% off, and 86% had the right sign. So rev-vdW-DF2 missed our pass mark (0.2 eV and 25%, with differences under 50% off and 85% right in sign). RPBE met it. Trends between faces are barely tested. No measured case had a halogen, a precursor or a large ligand, or was on Mo or a silicide.", "That check is of clean faces. Among spectators only two values were checked, water's binding among O on Ru and CO's barrier to burning among O on Rh (with 0.44 of a layer, against the measured 0.5), and the mean absolute error was 0.18 eV (20% of the mean size) in rev-vdW-DF2, 0.33 (37%) in r²SCAN+rVV10, 0.18 (21%) in optB88-vdW and 0.27 (30%) in RPBE. These are too few for a pass.", "A lower arrangement may exist. A fragment that is no step's reactant has seldom had such a start.", "Of 161 random states and tops on covered faces, a search twice as long from another seed found one lower by over 0.1 eV for 29 (18%), by 1.12 eV at most, and only a higher one for 25. It found one for 1 of the 2 that had none.", "In 14 random cases with no spin in the narrower cells, VASP's r²SCAN+rVV10 gave the saddles' heights over their two ends within 0.008 eV of this program's on average (1.0% of their mean size), and 0.04 eV at worst."], "outcome": "The top is a saddle that was converged on DFT's forces, with a negative curvature along its mode. DFT relaxations from its two sides gave the structures before and after it. Those could stop at 0.05 eV/Å, so either may be a shelf and no true minimum.", "top_above_the_reactants_eV": {"covered": {"rev-vdW-DF2": 0.16, "r²SCAN+rVV10": 0.17, "optB88-vdW": 0.18, "RPBE": 0.24, "range": "0.08 eV, 43% of their mean size (0.02 eV without RPBE)"}, "clean": {"rev-vdW-DF2": 0.31, "r²SCAN+rVV10": 0.32, "optB88-vdW": 0.33, "RPBE": 0.39}}, "top_above_the_free_molecule_eV": {"covered": {"rev-vdW-DF2": -0.61, "r²SCAN+rVV10": -0.79, "optB88-vdW": -0.65, "RPBE": 0.23, "range": "1.02 eV, 179% of their mean size (0.18 eV without RPBE)", "signs": "differ, but only by RPBE's"}, "clean": {"rev-vdW-DF2": -0.53, "r²SCAN+rVV10": -0.7, "optB88-vdW": -0.54, "RPBE": 0.2}}, "top_above_the_products_eV": {"covered": {"rev-vdW-DF2": 1.36, "r²SCAN+rVV10": 1.54, "optB88-vdW": 1.32, "RPBE": 1.2, "range": "0.34 eV, 25% of their mean size (0.22 eV without RPBE)"}, "clean": {"rev-vdW-DF2": 1.39, "r²SCAN+rVV10": 1.55, "optB88-vdW": 1.39, "RPBE": 1.24}}, "reaction_energy_eV": {"covered": {"rev-vdW-DF2": -1.2, "r²SCAN+rVV10": -1.38, "optB88-vdW": -1.14, "RPBE": -0.95, "range": "0.43 eV, 37% of their mean size (0.24 eV without RPBE)", "signs": "agree"}, "clean": {"rev-vdW-DF2": -1.07, "r²SCAN+rVV10": -1.23, "optB88-vdW": -1.06, "RPBE": -0.86}}, "rise_of_the_top_from_the_clean_face_eV": {"rev-vdW-DF2": -0.08, "r²SCAN+rVV10": -0.09, "optB88-vdW": -0.11, "RPBE": 0.03, "range": "0.14 eV, of values near zero (0.03 eV without RPBE)", "signs": "too near zero to tell"}, "rates": {"about": "By transition-state theory, at kT/h over the highest in free energy of the top and the two sides, with no tunnelling, diffusion or count of equivalent paths. Where two fragments meet, a constant is per site, and is to be multiplied by both coverages. The adsorbate's atoms vibrate harmonically on a rigid slab, with imaginary modes and those under 50 cm⁻¹ raised to that, which understates the entropy of what is loosely bound. They leave out the layer's own vibrations and the entropy of its arrangements.", "°C": [200, 300, 400], "forward": {"rev-vdW-DF2_zero_point_change_to_the_top_eV": -0.17, "rev-vdW-DF2_prefactor_over_the_top_at_300_°C_per_s": "6.6e+12", "log10_rate_constant_per_s": {"rev-vdW-DF2": [12.9, 12.9, 13.0], "r²SCAN+rVV10": [12.8, 12.9, 12.9], "optB88-vdW": [12.7, 12.8, 12.8], "RPBE": [12.0, 12.2, 12.4], "range": [0.9, 0.7, 0.6], "range_without_RPBE": [0.2, 0.1, 0.2]}}, "backward": {"rev-vdW-DF2_zero_point_change_to_the_top_eV": -0.09, "rev-vdW-DF2_prefactor_over_the_top_at_300_°C_per_s": "3.7e+13", "log10_rate_constant_per_s": {"rev-vdW-DF2": [-0.1, 2.4, 4.1], "r²SCAN+rVV10": [-2.1, 0.7, 2.7], "optB88-vdW": [0.3, 2.7, 4.4], "RPBE": [1.6, 3.8, 5.3], "range": [3.7, 3.1, 2.6], "range_without_RPBE": [2.4, 2.0, 1.7]}}, "from_the_gas": {"about": "Of an ideal gas that is trapped at every collision, and then either leaves or takes this step, on 15 sites a nm². It assumes a free way to where the path begins, which may be a ready hole in the layer, so the real chance may be orders of magnitude lower.", "collisions_per_site_and_s_at_10_Pa": [12000.0, 11000.0, 10000.0], "log10_chance_per_collision_if_the_way_in_is_free": {"rev-vdW-DF2": [0.0, 0.0, 0.0], "r²SCAN+rVV10": [0.0, 0.0, 0.0], "optB88-vdW": [0.0, 0.0, 0.0], "RPBE": [-4.9, -4.6, -4.3], "range": [4.9, 4.6, 4.3], "range_without_RPBE": [0.0, 0.0, 0.0]}}}, "in_rev-vdW-DF2": {"apart": {"HCOOH*": "O to 1 Ru", "H*": "H to 3 Ru", "HCOO*": "O to 1 Ru (×2)"}, "along_the_path": {"before": {"eV_against_the_top_on_the_structures_mesh": -0.16, "parting_O4–H5_Å": 1.04, "bonded": "O to 1 Ru"}, "top": {"eV_against_the_top_on_the_structures_mesh": 0.0, "parting_O4–H5_Å": 1.34, "bonded": "O to 1 Ru"}, "after": {"eV_against_the_top_on_the_structures_mesh": -0.53, "parting_O4–H5_Å": 3.05, "bonded": "O to 2 Ru; H to 3 Ru"}}, "at_the_top": {"bonds_to_the_slab_Å": {"O1–Ru(s)": [2.15]}, "own_bonds_Å": {"O1–C2": 1.26, "C2–H3": 1.11, "C2–O4": 1.27}, "bader_charge_e": -0.41, "bader_charges_e": {"O1": -1.14, "C2": 1.57, "H3": 0.06, "O4": -1.08, "H5": 0.17}, "work_function_eV": {"the_layer_alone": 4.05, "with_it": 3.97}, "wavenumbers_cm-1": "1042i 69 89 124 225 288 303 644 685 863 964 1292 1325 1545 2908", "to_the_nearest_spectators_Å": ["C2–H(l) 2.61", "O1–H(l) 3.03"], "structure_Å": "O1 0.00 0.00 2.05; C2 -0.06 -0.94 2.90; H3 -0.22 -0.63 3.96; O4 0.04 -2.18 2.69; H5 0.14 -2.39 1.36; Ru(s) 0.13 -0.30 -0.07; H(l) 2.51 -0.79 3.32; H(l) 2.00 2.28 2.05"}}, "notes": ["Some of the clean face's values are from a cell of another width."], "doubts": ["The barrier to getting through the layer from the gas has no estimate here, and may be what limits this step."], "run_times": ["a search for a fragment's layers with the learned potential PET-MAD (226 atoms): 4,389 s on 16 vCPUs (AMD EPYC).", "anneals by molecular dynamics, and relaxations with a learned potential, and not DFT (128 atoms): 90 s on one shared H100.", "relaxations with a learned potential, and not DFT (128 atoms): 2 s on one shared H100.", "rev-vdW-DF2 relaxation of a slab in our DFT code, 5 runs (128 atoms): 242 to 832 s each on 16 vCPUs (AMD EPYC, Intel Xeon).", "rev-vdW-DF2 single point on a slab in our DFT code, with a search for lower electronic states, 3 runs (128 to 133 atoms): 69 to 774 s each on 16 vCPUs (AMD EPYC).", "a search for a fragment's poses with the learned potential PET-MAD (105 atoms): 618 s on 16 vCPUs (AMD EPYC).", "a search for a step's saddles with the learned potential PET-MAD, 2 runs (105 to 133 atoms): 1,707 to 2,436 s each on 16 vCPUs (Intel Xeon).", "a search for a fragment's poses among spectators with the learned potential PET-MAD (133 atoms): 515 s on 16 vCPUs (Intel Xeon).", "rev-vdW-DF2 search for a saddle and its ends in our DFT code, with the learned potential PET-MAD choosing the steps (133 atoms): 3,926 s on 16 vCPUs (Intel Xeon).", "r²SCAN+rVV10 single point on a slab in our DFT code, with a search for lower electronic states, 2 runs (128 to 133 atoms): 523 to 963 s each on 16 vCPUs (AMD EPYC, Intel Xeon).", "optB88-vdW single point on a slab in our DFT code, with a search for lower electronic states, 2 runs (128 to 133 atoms): 99 to 227 s each on 16 vCPUs (AMD EPYC, Intel Xeon).", "RPBE single point on a slab in our DFT code, with a search for lower electronic states, 2 runs (128 to 133 atoms): 80 to 148 s each on 16 vCPUs (AMD EPYC, Intel Xeon).", "rev-vdW-DF2 force constants of an adsorbate by finite differences in our DFT code (133 atoms): 1,482 s on 16 vCPUs (Intel Xeon)."]}